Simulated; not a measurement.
{"formula": "Ca2(C2O4)Cl2·2H2O", "space_group": "C2/m", "property": "large polarons", "method": {"name": "r²SCAN, by Fröhlich's model and Feynman's solution of it, from the band masses, the Born charges and the vibrations at Γ", "program": "dft", "known_error": "In our tests on six simple semiconductors and halides, the electrons' coupling lay within 20% of the value that follows from measurements in five (listed by Devreese, arXiv:cond-mat/0004497) and was half of it in CuCl (whose measured phonon we took from memory), and holes, edges of d or f bands and compounds of Pb, Bi or Po weren't tested."}, "notes": ["Masses are in electron masses, at the polar phonons' energy from each band edge, and α is the Fröhlich coupling. The model leaves out short-range forces, which can trap a carrier whatever its α.", "Here k is in the reciprocal vectors of the cell that is given.", "The remaining notes are on the crystal's structure and ground state.", "The gap in r²SCAN is typically 20 to 30% too narrow, by our tests."], "caution": "Some of these results are doubtful; see the notes after them.", "values": {"electron_frohlich_coupling": 7.61, "electron_polaron_binding_meV": null, "electron_polaron_mass_m_e": null, "hole_frohlich_coupling": null, "hole_polaron_binding_meV": null, "hole_polaron_mass_m_e": null, "mean_longitudinal_polar_phonon_meV": 49}, "structure": {"cell": {"a": 9.779, "b": 7.346, "c": 6.931, "beta": 130.84}, "sites": [["Ca", "4i", 0.1364, 0, 0.8866], ["H", "8j", 0.0903, 0.2722, 0.5282], ["C", "4g", 0, 0.3942, 0], ["O", "4h", 0, 0.1895, 0.5], ["O", "8j", 0.1108, 0.3178, 0.9916], ["Cl", "4i", 0.2362, 0, 0.3784]], "relaxed_in": "r²SCAN", "starting_structure": "a measured one from the Crystallography Open Database"}, "ground_state": {"method": "r²SCAN", "program": "dft", "energy_above_hull_meV_per_atom": 2, "magnetic_order": "none"}, "notes_on_the_results": {"notes": ["ε∞ is 2.77 and ε₀ is 6.30, and 1/ε∞ − 1/ε₀, as a mean over directions, is 0.203. The longitudinal polar modes that screen most lie between 26 and 101 meV. One mean stands for them only roughly.", "Electrons, at Γ: the conductivity mass is 3.7, and α uses ⟨√m⟩² = 4.4. Summed over the polar modes, α is 7.61, and with a mean phonon of 49 meV the length √(ħ/2mω) is 4.2 Å. The polaron is bound by 439 meV, and its mass is 220. With the band's anisotropy, the coupling is taken to add to the polaron's mass as α = 8.95 would in a round band. By direction and band, the masses run from about 2.5 to 18 or more, so one mass stands for them only roughly. The polaron's binding and mass count as no value, since so strongly coupled a carrier may well trap itself and hop, which a large polaron's model doesn't describe.", "Holes, at a point near k = (0.54, 0.37, −0.22): the conductivity mass is 3.6, and α uses ⟨√m⟩² = 5.0. Summed over the polar modes, α is 7.96, and with a mean phonon of 49 meV the length √(ħ/2mω) is 3.9 Å. The polaron is bound by 475 meV, and its mass is 520. With the band's anisotropy, the coupling is taken to add to the polaron's mass as α = 10.52 would in a round band. By direction and band, the masses run from about 1.6 to 15 or more, so one mass stands for them only roughly. The polaron's binding and mass are unsure, since so strongly coupled a carrier may well trap itself and hop, which a large polaron's model doesn't describe. None of these numbers for the holes counts as a value, since in r²SCAN another valley at the zone-boundary point k = (1, 0, 0), or a flat stretch of the band, lies within 0.05 eV of their edge, and the model leaves that out."]}, "run_times": {"this_property": ["r²SCAN DFPT Γ-point phonons, permittivity and Born charges with their ground state (16 atoms, 45 k-points, further k-points of its own for the field's response): 18 s on 16 vCPUs (AMD EPYC).", "r²SCAN single point with band energies, 2 runs (16 atoms, 45 k-points): 6 s (bands at 105 k-points) and 15 s (bands at 393 k-points) on 16 vCPUs (AMD EPYC).", "r²SCAN single point with band energies, 4 runs (16 atoms, 45 k-points): from 6 s (bands at 1 k-point) to 12 s (bands at 20 k-points) on 4 vCPUs (AMD EPYC), summing to 33 s.", "Together these used 13 vCPU-minutes."]}}